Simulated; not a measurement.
{"property": "hyperfine couplings of a paramagnetic defect, as ESR and ENDOR would see them", "host": "monoclinic HfO₂", "formula": "HfO2", "defect": "Sc on a site of Hf next to Sn on a site of Hf", "symbol": "Sc_Hf–Sn_Hf", "charge": 0, "spin_S": "1/2", "method": "Every coupling is calculated by DFT, and not measured, in the plane-wave PAW program VASP 6.6.1 (a patched build), with the tensors as in Szász, Hornos, Marsman and Gali (Phys. Rev. B 88, 075202). Each is under its method's name: the screened hybrid HSE06; DD-PBE0, an unscreened hybrid with a share of 1/ε∞ = 0.22 of exact exchange (with ε∞ from r²SCAN in our DFT code); the meta-GGA r²SCAN; or the GGA PBEsol. With less exact exchange a trapped carrier tends to spread further. The cell has 144 sites, on r²SCAN's lattice from our DFT code, with the Γ point alone, a cutoff of 400 eV and the PAW files Hf_sv, O, Sc_sv and Sn_d_GW. The starting structure and the spin came from an earlier search over sites, shapes and spins, in r²SCAN and HSE06 in our DFT code. HSE06 relaxed it at that spin, aiming at forces under 0.05 eV/Å. Each method was then made self-consistent at that one structure and spin, from HSE06's orbitals. The contact term includes VASP's perturbative term for the core's polarisation at O and Sc, which VASP finds with a GGA's potential in every method. It leaves out the frozen core's polarisation at Hf and Sn. No quadrupole coupling is given for Hf, as the field gradient there depends too much on the PAW file or on spin–orbit coupling. The calculation is scalar-relativistic, with no spin–orbit coupling, and so has no g shift and no orbital term. It has no vibrations either. Nuclear spins, moments and abundances are from EasySpin's table, after Stone (IAEA INDC(NDS)-0658 and 0650).", "lab_check": "For nuclei other than transition-metal guests' own, the method passed its check against 73 measured couplings of 45 centres: HSE06's median error in a coupling's size was 7%, with 65 within 30%. DD-PBE0's was 7%, r²SCAN's 10% and PBEsol's 19%. HSE06's median error in 16 measured quadrupole couplings' sizes was 8%, and 58 of 71 centres had the point group of their source's model. Signs weren't checked, and many of the measured values were read from abstracts or from others' tables. Another 8 measured centres have no finished calculation.", "known_error": "In tests in HSE06 on a few centres, the largest coupling of the atom with the most spin changed by up to 7% in a cell twice as large (5 centres, in SiC, AlN, Si₃N₄ and HfO₂), by up to 3% with a higher cutoff and finer grids (9 centres), and by under 1% when relaxed further (10). In the first two of those tests, weaker couplings changed by up to 11% and 6%. All of those were at the Γ point. For five more centres in smaller cells of InGaZnO₄, In₂O₃ and ZnO, three of them at a mean-value point, the higher cutoff and finer grids changed none by over 4%. In narrower gaps the spin reaches further, and the errors are larger: for Se⁺ in Si, in PBEsol, 512 sites on a mesh changed the nearest Si's coupling by about 20%, and a weaker one by over a factor of two. Each PAW file was tested on a few small radicals or free ions, against all-electron X2C in PySCF in the same functional, with the coupling's operator by our own code. Each isotope below has VASP's error in a for the worst test with s-like spin, and for the worst with pure p or d spin, whose a comes from polarisation alone, where there was such a test. Those errors are percentages of the all-electron HSE06 value, and a positive one lies on the side away from zero. With p or d spin, much of r²SCAN's and PBEsol's difference from HSE06 in a is this error in the core's treatment, so b and the atoms' spins compare the functionals more fairly. The field gradients weren't tested in that way. Quadrupole couplings of B, Zn, Ga, Ge and In may be somewhat off. Searching 61 defects again, with three times the random moves, found a lower state at 7 of their 183 stable charges (4%).", "definitions": "Couplings are for H = S·A·I, with the state's whole spin S, and include the sign of the isotope's magnetic moment. The isotropic part a is the contact term. The axial part b is half of the dipolar principal value of largest size, so an axial tensor has a + 2b along its axis and a − b across it. At g = 2, 28.0 MHz splits a line by 1 mT. Vzz is the electric field gradient's principal value of largest size, and η is |Vxx − Vyy|/|Vzz|. In the methods other than HSE06, b and Vzz are from the principal values whose axes lie nearest to HSE06's. An atom's spin is the net spin, in electrons, of all the space that is nearer to it than to any other atom, so a vacancy's is shared among its neighbours. The parts by angular momentum are those within its PAW sphere, which misses much of a diffuse orbital and can take in some of a neighbour's. Places are in Å from the defect's middle. They and the axes are in the Cartesian frame of the primitive cell below. A small v is a vacancy.", "structure_in_HSE06": {"in_words": "One Sc lies on a 7-fold site of Hf, with 7 O at 2.05 to 2.34 Å. One Sn lies on a 7-fold site of Hf, with 7 O at 2.03 to 2.42 Å. Those two atoms are 3.88 Å apart.", "atoms_as_element_x_y_z_spin": ["Sc 0.18 1.43 -1.30 -0.01", "Sn -0.18 -1.43 1.30 0.00", "O 1.54 -0.36 1.54 0.00", "O 0.94 -2.95 0.52 0.00", "O 1.98 0.48 -1.09 0.03", "O -0.88 -0.09 -0.12 0.00", "O 0.57 -2.13 3.15 0.00", "O -1.74 -2.56 2.19 0.00", "O -0.46 0.04 -2.79 0.00", "O 1.00 2.24 0.50 0.03", "O -1.37 2.65 -0.36 0.00", "O 1.48 3.01 -2.09 0.83", "O -1.27 0.08 2.46 0.00", "O -0.88 2.62 -3.02 0.00", "O -1.38 -2.58 -0.46 0.00"]}, "spin_on_all_atoms_by_element": {"HSE06": {"Hf": -0.03, "O": 1.04, "Sc": -0.01, "Sn": 0.0}, "DD-PBE0": {"Hf": -0.03, "O": 1.04, "Sc": -0.01, "Sn": 0.0}, "r²SCAN": {"Hf": -0.04, "O": 1.05, "Sc": -0.01, "Sn": 0.0}, "PBEsol": {"Hf": -0.04, "O": 1.05, "Sc": -0.01, "Sn": 0.0}}, "isotopes": {"⁴⁵Sc": {"I": "7/2", "γ/2π_MHz/T": 10.359, "Q_barn": -0.22, "natural_abundance_percent": 100.0, "tests_on_radicals": {"with pure d spin": {"all_electron_a_in_HSE06_MHz": -230, "VASP's_error_percent": {"HSE06": 3, "r²SCAN": -24, "PBEsol": 4}}, "with s-like spin": {"all_electron_a_in_HSE06_MHz": 1569, "VASP's_error_percent": {"HSE06": -4, "r²SCAN": 1, "PBEsol": -4}}, "VASP's_error_in_b_in_HSE06_percent": 13}}, "¹¹⁹Sn": {"I": "1/2", "γ/2π_MHz/T": -15.966, "natural_abundance_percent": 8.59, "tests_on_radicals": {"with s-like spin": {"all_electron_a_in_HSE06_MHz": -4108, "VASP's_error_percent": {"HSE06": -2, "r²SCAN": -3, "PBEsol": 4}}, "with pure p spin": {"all_electron_a_in_HSE06_MHz": -1134, "VASP's_error_percent": {"HSE06": -9, "r²SCAN": -22, "PBEsol": 8}}, "VASP's_error_in_b_in_HSE06_percent": 0}}, "¹⁷O": {"I": "5/2", "γ/2π_MHz/T": -5.774, "Q_barn": -0.0256, "natural_abundance_percent": 0.038, "tests_on_radicals": {"with s-like spin": {"all_electron_a_in_HSE06_MHz": -275, "VASP's_error_percent": {"HSE06": 3, "r²SCAN": 15, "PBEsol": 6}}, "with pure p spin": {"all_electron_a_in_HSE06_MHz": -58.8, "VASP's_error_percent": {"HSE06": 5, "r²SCAN": 69, "PBEsol": 19}}, "VASP's_error_in_b_in_HSE06_percent": 2}}, "¹⁷⁷Hf": {"I": "7/2", "γ/2π_MHz/T": 1.728, "Q_barn": 3.37, "natural_abundance_percent": 18.6, "tests_on_radicals": {"with pure d spin": "none", "with s-like spin": {"all_electron_a_in_HSE06_MHz": 511, "VASP's_error_percent": {"HSE06": 10, "r²SCAN": 10, "PBEsol": 12}}, "VASP's_error_in_b_in_HSE06_percent": -7}}}, "about_the_shells": "No symmetry was imposed on the runs. The approximate point group has those of the crystal's operations that keep the nearby atoms within 0.07 Å (0.2 Å in a flexible network, if its bonds match), and the main spins and their couplings within 15%, in HSE06 or on a mesh if one was run. Spins and tensors are averaged over it, since the supercell and its k-point often have less symmetry than the defect. Where they split like nuclei by more than that, the group found is too low. A shell is the nuclei of one element that lie about as far from the defect's middle and whose principal values match within about 5% of the largest, by symmetry or by chance. Its values are their mean, and its place, neighbours and axis are those of one of them. Only the defect's own atoms, those with the most spin and the most strongly coupled are given, and none that lies nearly as close to the defect's image in the next cell. The values are for one frozen structure, whose spin can be gathered on fewer atoms than ESR finds. A real centre that hops or tunnels between like distortions shows their average, and one on another of the host's sites may differ.", "approximate_point_group": "C1", "shells": [{"nucleus": "⁴⁵Sc", "count": 1, "role": "the defect's own", "place_Å": "0.18 1.43 -1.30", "from_the_nearest_atom_with_the_most_spin_Å": 2.19, "neighbours": "7 O at 2.05 to 2.34 Å", "spin_on_each_atom": {"HSE06": -0.009, "DD-PBE0": -0.009, "r²SCAN": -0.012, "PBEsol": -0.009}, "spin_in_its_sphere_in_HSE06": {"s": -0.001, "p": -0.002, "d": -0.009}, "isotropic_a_MHz": {"HSE06": -12.2, "DD-PBE0": -11.8, "r²SCAN": -13.8, "PBEsol": -8.31}, "core's_part_of_a_in_HSE06_MHz": 1.34, "axial_b_MHz": {"HSE06": -0.3, "DD-PBE0": -0.32, "r²SCAN": -0.3, "PBEsol": -0.24}, "principal_values_in_HSE06_MHz": [-12.8, -12.1, -11.7], "axis_of_b_in_HSE06": "0.67 -0.62 -0.42", "quadrupole_coupling_eQVzz/h_MHz": {"HSE06": -16.8, "DD-PBE0": -16.7, "r²SCAN": -15.5, "PBEsol": -13.8}, "η_in_HSE06": 0.11}, {"nucleus": "¹¹⁹Sn", "count": 1, "role": "the defect's own", "place_Å": "-0.18 -1.43 1.30", "from_the_nearest_atom_with_the_most_spin_Å": 5.83, "neighbours": "7 O at 2.03 to 2.42 Å", "spin_on_each_atom": {"HSE06": 0.0, "DD-PBE0": 0.0, "r²SCAN": 0.0, "PBEsol": 0.0}, "isotropic_a_MHz": {"HSE06": 2.51, "DD-PBE0": 2.71, "r²SCAN": 6.99, "PBEsol": 11.4}, "axial_b_MHz": {"HSE06": -0.12, "DD-PBE0": -0.12, "r²SCAN": -0.13, "PBEsol": -0.13}, "principal_values_in_HSE06_MHz": [2.74, 2.51, 2.28]}, {"nucleus": "¹⁷O", "count": 1, "role": "the one with the most spin in HSE06", "place_Å": "1.48 3.01 -2.09", "neighbours": "2 Hf at 2.14 to 2.23 Å and 1 Sc at 2.19 Å", "spin_on_each_atom": {"HSE06": 0.827, "DD-PBE0": 0.807, "r²SCAN": 0.685, "PBEsol": 0.494}, "spin_in_its_sphere_in_HSE06": {"s": 0.012, "p": 0.658}, "isotropic_a_MHz": {"HSE06": -44.7, "DD-PBE0": -42.0, "r²SCAN": -80.4, "PBEsol": -18.3}, "core's_part_of_a_in_HSE06_MHz": 104, "axial_b_MHz": {"HSE06": -122, "DD-PBE0": -120, "r²SCAN": -103, "PBEsol": -71.9}, "principal_values_in_HSE06_MHz": [-289, 77.8, 77.2], "axis_of_b_in_HSE06": "-0.50 0.67 0.55", "quadrupole_coupling_eQVzz/h_MHz": {"HSE06": -14.4, "DD-PBE0": -14.1, "r²SCAN": -11.7, "PBEsol": -7.64}, "η_in_HSE06": 0.09}, {"nucleus": "¹⁷O", "count": 1, "place_Å": "1.83 2.22 -4.64", "from_the_nearest_atom_with_the_most_spin_Å": 2.69, "neighbours": "3 Hf at 2.04 to 2.19 Å", "spin_on_each_atom": {"HSE06": 0.058, "DD-PBE0": 0.061, "r²SCAN": 0.076, "PBEsol": 0.081}, "spin_in_its_sphere_in_HSE06": {"s": 0.002, "p": 0.053}, "isotropic_a_MHz": {"HSE06": -11.5, "DD-PBE0": -11.1, "r²SCAN": -14.6, "PBEsol": -7.17}, "core's_part_of_a_in_HSE06_MHz": 8.51, "axial_b_MHz": {"HSE06": -10.2, "DD-PBE0": -10.7, "r²SCAN": -12.8, "PBEsol": -12.7}, "principal_values_in_HSE06_MHz": [-31.8, -1.55, -1.1], "axis_of_b_in_HSE06": "-0.19 -0.08 0.98", "quadrupole_coupling_eQVzz/h_MHz": {"HSE06": -1.49, "DD-PBE0": -1.53, "r²SCAN": -1.59, "PBEsol": -1.4}, "η_in_HSE06": 0.97}, {"nucleus": "¹⁷O", "count": 1, "place_Å": "1.93 5.56 -1.08", "from_the_nearest_atom_with_the_most_spin_Å": 2.78, "neighbours": "3 Hf at 2.03 to 2.16 Å", "spin_on_each_atom": {"HSE06": 0.047, "DD-PBE0": 0.051, "r²SCAN": 0.064, "PBEsol": 0.07}, "spin_in_its_sphere_in_HSE06": {"s": 0.001, "p": 0.043}, "isotropic_a_MHz": {"HSE06": -7.83, "DD-PBE0": -7.5, "r²SCAN": -10.7, "PBEsol": -4.54}, "core's_part_of_a_in_HSE06_MHz": 7.05, "axial_b_MHz": {"HSE06": -8.43, "DD-PBE0": -8.94, "r²SCAN": -10.9, "PBEsol": -11.1}, "principal_values_in_HSE06_MHz": [-24.7, 0.79, 0.4], "axis_of_b_in_HSE06": "0.43 0.91 0.00", "quadrupole_coupling_eQVzz/h_MHz": {"HSE06": -1.18, "DD-PBE0": -1.2, "r²SCAN": -1.28, "PBEsol": -1.17}, "η_in_HSE06": 0.55}, {"nucleus": "¹⁷⁷Hf", "count": 1, "place_Å": "3.24 4.19 -1.81", "from_the_nearest_atom_with_the_most_spin_Å": 2.14, "neighbours": "7 O at 2.03 to 2.21 Å", "spin_on_each_atom": {"HSE06": -0.013, "DD-PBE0": -0.013, "r²SCAN": -0.014, "PBEsol": -0.01}, "spin_in_its_sphere_in_HSE06": {"s": -0.001, "p": -0.001, "d": -0.013}, "isotropic_a_MHz": {"HSE06": -18.8, "DD-PBE0": -18.3, "r²SCAN": -17.7, "PBEsol": -13.0}, "axial_b_MHz": {"HSE06": -0.8, "DD-PBE0": -0.76, "r²SCAN": -0.66, "PBEsol": -0.4}, "principal_values_in_HSE06_MHz": [-20.4, -18.5, -17.5], "axis_of_b_in_HSE06": "0.81 0.59 -0.04"}, {"nucleus": "¹⁷O", "count": 1, "place_Å": "1.98 0.48 -1.09", "from_the_nearest_atom_with_the_most_spin_Å": 2.76, "neighbours": "2 Hf at 2.02 to 2.10 Å and 1 Sc at 2.05 Å", "spin_on_each_atom": {"HSE06": 0.03, "DD-PBE0": 0.033, "r²SCAN": 0.05, "PBEsol": 0.06}, "spin_in_its_sphere_in_HSE06": {"s": 0.001, "p": 0.027}, "isotropic_a_MHz": {"HSE06": -5.62, "DD-PBE0": -5.6, "r²SCAN": -8.72, "PBEsol": -4.75}, "core's_part_of_a_in_HSE06_MHz": 4.4, "axial_b_MHz": {"HSE06": -5.4, "DD-PBE0": -5.9, "r²SCAN": -8.26, "PBEsol": -9.26}, "principal_values_in_HSE06_MHz": [-16.4, -0.3, -0.14], "axis_of_b_in_HSE06": "0.12 0.82 -0.56", "quadrupole_coupling_eQVzz/h_MHz": {"HSE06": 0.68, "DD-PBE0": 0.71, "r²SCAN": 0.87, "PBEsol": 0.93}, "η_in_HSE06": 0.33}, {"nucleus": "¹⁷⁷Hf", "count": 1, "place_Å": "0.63 3.75 -4.02", "from_the_nearest_atom_with_the_most_spin_Å": 2.23, "neighbours": "7 O at 2.04 to 2.23 Å", "spin_on_each_atom": {"HSE06": -0.012, "DD-PBE0": -0.012, "r²SCAN": -0.012, "PBEsol": -0.009}, "spin_in_its_sphere_in_HSE06": {"p": -0.001, "d": -0.012}, "isotropic_a_MHz": {"HSE06": -14.5, "DD-PBE0": -14.1, "r²SCAN": -14.0, "PBEsol": -10.9}, "axial_b_MHz": {"HSE06": -0.68, "DD-PBE0": -0.66, "r²SCAN": -0.59, "PBEsol": -0.36}, "principal_values_in_HSE06_MHz": [-15.9, -14.2, -13.4], "axis_of_b_in_HSE06": "0.36 -0.49 0.79"}], "agreement_between_methods": {"about": "Each is against HSE06. The overlap is 1 − Σ|s − s′|/Σ(|s| + |s′|) over all atoms, and is 1 where their spins are the same. The counts and the mean are over the shells above that have a principal value of 5 MHz or more in HSE06, and the mean is of the changes' sizes, in the principal value whose axis lies nearest to that of HSE06's largest. DD-PBE0 has nearly HSE06's share of exact exchange in this host, so their agreement is little test.", "DD-PBE0": {"overlap_of_the_atoms'_spins": 0.98, "shells_with_the_same_sign_of_a": "7 of 7", "same_strongest_shell": true, "mean_change_in_the_largest_principal_value_percent": 3}, "r²SCAN": {"overlap_of_the_atoms'_spins": 0.86, "shells_with_the_same_sign_of_a": "7 of 7", "same_strongest_shell": true, "mean_change_in_the_largest_principal_value_percent": 19}, "PBEsol": {"overlap_of_the_atoms'_spins": 0.68, "shells_with_the_same_sign_of_a": "7 of 7", "same_strongest_shell": true, "mean_change_in_the_largest_principal_value_percent": 27}}, "host_crystal": {"space_group": "P2_1/c", "primitive_cell_Å": ["5.1136 0.0000 -0.0068", "0.0000 5.1816 0.0000", "-0.8647 0.0000 5.2237"], "supercell_matrix": [[-1, 2, -1], [1, 2, 1], [2, -1, -1]], "nearest_image_Å": 12.4}, "run_times": ["a rough start in PBEsol or PBEsol+U, an HSE06 relaxation, and the couplings in HSE06 and then in the three other methods, in VASP (144 atoms): 8,368 s on 16 vCPUs (Intel Xeon)."]}